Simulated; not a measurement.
{"formula": "HfZrFeIr", "space_group": "F-43m", "property": "relaxed structure and formation energy", "method": {"name": "r²SCAN", "program": "dft", "known_error": "On magnetic metals in our tests, it missed measured formation enthalpies by 0.08 eV per atom and volumes by 2% on average. Its competing phases and elements may have used any of our builds. Put on one zero, their energies agreed within 0.13 meV per atom in nine of ten, but about one magnetic run in fifty ended in another state."}, "notes": ["A learned potential took the relaxation's first steps, and DFT finished it. No distortion of lower symmetry was looked for, except any that an order of spins or orbitals brings, so the crystal may be unstable against one.", "The values with spin–orbit coupling rest on a further run, with no atom moved and the spins started along c. All the others leave it out.", "The hull is built from a list of measured and predicted phases of these elements, in the same method. Most of those were relaxed by a learned potential and then loosely by DFT, which in a few left the potential's cell as it was.", "In our tests the cohesive energies of 22 transition metals missed by 0.4 eV per atom on average, and a compound carries its elements' errors in proportion.", "The states at the Fermi level are averaged over about 0.1 eV.", "Our list of phases has no other structure of this formula, so none was compared.", "r²SCAN puts the magnetic metals Cr, Fe and Co too low in energy beside many of their compounds, so one that has been made can seem unstable, most of all where that element is among its competing phases. In our tests, the formation energies of CoSb, Co₂P, Zr₂Co, HfCo₂, FeGe, FeSi and Cr₃Si lay about 0.1 to 0.2 eV per atom above measured ones, but those of Pt's alloys with Cr or Fe (CrPt₃, FePt, FePt₃ and Fe₃Pt) lay about as far below.", "r²SCAN can give a metal moments that are too large, or that the real one lacks, and can choose the wrong order."], "structure": {"cell": {"a": 6.476}, "sites": [["Hf", "4a", 0, 0, 0], ["Zr", "4b", 0.5, 0.5, 0.5], ["Fe", "4c", 0.25, 0.25, 0.25], ["Ir", "4d", 0.75, 0.75, 0.75]], "relaxed_in": "r²SCAN", "before_relaxation": {"source": "a calculated one from the Alexandria database", "space_group": "F-43m", "cell": {"a": 6.49}, "sites": [["Hf", "4a", 0, 0, 0], ["Zr", "4b", 0.5, 0.5, 0.5], ["Fe", "4c", 0.25, 0.25, 0.25], ["Ir", "4d", 0.75, 0.75, 0.75]]}}, "values": {"formation_energy_eV_per_atom": -0.596, "energy_above_hull_meV_per_atom": 55, "cohesive_energy_eV_per_atom": 6.56, "band_gap_eV": 0.0, "states_at_fermi_level_per_eV_per_atom": 0.39, "unenhanced_sommerfeld_coefficient_mJ_per_K2_per_mol_of_atoms": 0.92, "density_g_per_cm3": 12.67, "volume_Å3_per_atom": 16.97, "magnetic_order": "ferromagnetic", "kind_of_order_is_decided_in_this_method": true, "net_moment_μB_per_formula_unit": 1.06, "formation_energy_with_spin_orbit_eV_per_atom": -0.603, "band_gap_with_spin_orbit_eV": 0.0, "states_at_fermi_level_with_spin_orbit_per_eV_per_atom": 0.37, "dimensions_of_bonding": 3, "is_polar": false, "nearest_neighbours_Å": {"Hf–Fe": 2.8, "Zr–Fe": 2.8, "Zr–Ir": 2.8}, "neighbours": {"Hf": "4 Fe at 2.80 Å, 4 Ir at 2.80 Å and 6 Zr at 3.24 Å", "Zr": "4 Fe at 2.80 Å, 4 Ir at 2.80 Å and 6 Hf at 3.24 Å", "Fe": "4 Hf at 2.80 Å, 4 Zr at 2.80 Å and 6 Ir at 3.24 Å", "Ir": "4 Zr at 2.80 Å, 4 Hf at 2.80 Å and 6 Fe at 3.24 Å"}, "lowest_mixture_of_other_formulas": [{"formula": "HfFe2", "space_group": "Fd-3m", "share_of_atoms": 0.375, "formation_energy_eV_per_atom": -0.256, "structure_is_from": "the Materials Project"}, {"formula": "HfZrIr", "space_group": "Pnma", "share_of_atoms": 0.225, "formation_energy_eV_per_atom": -0.811, "structure_is_from": "OQMD"}, {"formula": "Zr5Ir3", "space_group": "P6_122", "share_of_atoms": 0.2, "formation_energy_eV_per_atom": -0.825, "structure_is_from": "the Materials Project"}, {"formula": "HfZrIr2", "space_group": "Cmcm", "share_of_atoms": 0.2, "formation_energy_eV_per_atom": -1.036, "structure_is_from": "OQMD"}], "energy_above_that_mixture_meV_per_atom": 55}, "notes_on_the_results": {"notes": ["The formation energy is relative to hcp Hf, ω-Zr (lower in r²SCAN than its usual form), ferromagnetic bcc Fe and fcc Ir."]}, "run_times": {"relaxation_and_ground_state": ["The learned potential PET-OMat, first guess at the structure, which DFT may not use (4 atoms): 13 s on 4 vCPUs (AMD EPYC).", "r²SCAN single point, 8 runs: from 6 s (4 atoms, 9×9×9 k-mesh, light settings) to 38 s (8 atoms, 432 k-points, spin-polarised, light settings) on 4 vCPUs (AMD EPYC), summing to 2.5 min.", "r²SCAN single point, 3 runs (spin-polarised): from 18 s (16 atoms, 216 k-points, light settings) to 29 s (8 atoms, 1,728 k-points) on 16 vCPUs (AMD EPYC), summing to 66 s.", "r²SCAN relaxation (4 atoms, 8×8×8 k-mesh, spin-polarised, 5 steps): 15 s on 4 vCPUs (AMD EPYC).", "r²SCAN relaxation, 3 runs (spin-polarised, 4 steps): from 14 s (4 atoms, 15×15×15 k-mesh) to 49 s (8 atoms, 1,728 k-points) on 16 vCPUs (AMD EPYC), summing to 80 s.", "r²SCAN single point (4 atoms, 8×8×8 k-mesh, spin-polarised, light settings): 12 s on 4 vCPUs (AMD EPYC).", "r²SCAN single point with band energies (4 atoms, 3,456 k-points, bands at 108 k-points, spin-polarised): 33 s on 4 vCPUs (AMD EPYC).", "r²SCAN single point with density of states (4 atoms, 2,000 k-points, spin-polarised): 13 s on 4 vCPUs (AMD EPYC).", "r²SCAN+SOC single point with density of states (4 atoms, 2,000 k-points): 38 s on 16 vCPUs (AMD EPYC).", "Together these used 65 vCPU-minutes."]}}